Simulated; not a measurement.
{"formula": "TaP4S5Cl5", "space_group": "P-1", "property": "relaxed structure and formation energy", "method": {"name": "r²SCAN+rVV10", "program": "dft", "known_error": "On crystals of molecules or chains in our tests, it missed measured formation enthalpies by 0.07 eV per atom and volumes by 3% on average. Its competing phases and elements may have used any of our builds. Put on one zero, their energies agreed within 0.13 meV per atom in nine of ten, but about one magnetic run in fifty ended in another state."}, "notes": ["The values with spin–orbit coupling rest on a further run, with no atom moved. All the others leave it out.", "The hull is built from a list of measured and predicted phases of these elements, in the same method. Most of those were relaxed by a learned potential and then loosely by DFT, which in a few left the potential's cell as it was.", "In our tests the cohesive energies of 22 transition metals missed by 0.4 eV per atom on average, and a compound carries its elements' errors in proportion.", "The cohesive energy is relative to free atoms, and not to free molecules.", "A label such as P1 counts that element's sites, in the structure's order.", "In a crystal of molecules, the gap in r²SCAN+rVV10 was typically 35 to 45% narrower than by G₀W₀ in our tests."], "caution": "Some of these results are doubtful; see the notes after them.", "structure": {"cell": {"a": 6.439, "b": 10.071, "c": 12.703, "alpha": 97.32, "beta": 103.46, "gamma": 107.7}, "sites": [["Ta", "2i", 0.1161, 0.2389, 0.3505], ["P", "2i", 0.2527, 0.1837, 0.9103], ["P", "2i", 0.3812, 0.6844, -0.0102], ["P", "2i", 0.4257, 0.0806, 0.8088], ["P", "2i", 0.4571, 0.3962, 0.7564], ["S", "2i", 0.1613, 0.3166, 0.8121], ["S", "2i", 0.2936, 0.5294, 0.0864], ["S", "2i", 0.289, 0.8625, 0.054], ["S", "2i", 0.3306, 0.8728, 0.7462], ["S", "2i", 0.4877, 0.1994, 0.6889], ["Cl", "2i", 0.022, 0.2817, 0.5137], ["Cl", "2i", 0.0403, 0.4426, 0.3075], ["Cl", "2i", 0.1124, 0.0133, 0.3717], ["Cl", "2i", 0.1517, 0.1883, 0.1697], ["Cl", "2i", 0.4984, 0.3459, 0.4289]], "relaxed_in": "r²SCAN+rVV10", "before_relaxation": {"source": "a calculated one from the Materials Project", "space_group": "P-1", "cell": {"a": 6.931, "b": 10.617, "c": 13.66, "alpha": 98.04, "beta": 104.51, "gamma": 106.94}, "sites": [["Ta", "2i", 0.1065, 0.2343, 0.3442], ["P", "2i", 0.272, 0.1901, 0.9061], ["P", "2i", 0.3782, 0.6925, 0.0031], ["P", "2i", 0.4171, 0.0756, 0.8098], ["P", "2i", 0.4648, 0.3779, 0.7583], ["S", "2i", 0.193, 0.3165, 0.8133], ["S", "2i", 0.2955, 0.5503, 0.0944], ["S", "2i", 0.3094, 0.8699, 0.0621], ["S", "2i", 0.3201, 0.8765, 0.753], ["S", "2i", 0.4729, 0.1836, 0.6958], ["Cl", "2i", 0.0177, 0.259, 0.4979], ["Cl", "2i", 0.0198, 0.4264, 0.3129], ["Cl", "2i", 0.104, 0.0157, 0.3521], ["Cl", "2i", 0.1395, 0.1973, 0.1746], ["Cl", "2i", 0.463, 0.3392, 0.4223]]}}, "values": {"formation_energy_eV_per_atom": -0.783, "energy_above_hull_meV_per_atom": 0, "cohesive_energy_eV_per_atom": 3.75, "band_gap_eV": 2.19, "gap_is_direct": true, "least_direct_gap_eV": 2.19, "density_g_per_cm3": 2.86, "volume_Å3_per_atom": 24.86, "magnetic_order": "none", "formation_energy_with_spin_orbit_eV_per_atom": -0.783, "band_gap_with_spin_orbit_eV": 2.12, "least_direct_gap_with_spin_orbit_eV": 2.12, "dimensions_of_bonding": 0, "is_polar": false, "nearest_neighbours_Å": {"P–S": 1.99, "Ta–Cl": 2.28}, "neighbours": {"Ta": "5 Cl at 2.28 to 2.37 Å and 1 S at 2.66 Å [TaCl₅S octahedron, angles 80 to 97°]", "P1": "1 S at 2.06 Å and 2 P at 2.24 and 2.28 Å", "P2": "2 S at 2.13 and 2.18 Å and 1 P at 2.28 Å", "P3": "3 S (1 at 1.99 and 2 at 2.09 Å) and 1 P at 2.24 Å", "P4": "3 S (1 at 2.13, 1 at 2.14 and 1 at 2.15 Å)", "S1, S2, S3 and S5": "2 P at 2.06 to 2.18 Å (89 to 107° apart)", "S4": "1 P at 1.99 Å and 1 Ta at 2.66 Å (P–S–Ta 111°)", "Cl1, Cl2, Cl3, Cl4 and Cl5": "1 Ta at 2.28 to 2.37 Å"}, "lowest_mixture_of_other_formulas": [{"formula": "TaCl5", "space_group": "C2/m", "share_of_atoms": 0.4, "formation_energy_eV_per_atom": -1.654, "structure_is_from": "the Materials Project"}, {"formula": "PS", "space_group": "P2_1/c", "share_of_atoms": 0.356, "formation_energy_eV_per_atom": -0.182, "structure_is_by_analogy": true}, {"formula": "P4S7", "space_group": "P2_1/c", "share_of_atoms": 0.244, "formation_energy_eV_per_atom": -0.223, "structure_is_from": "the Materials Project"}], "energy_above_that_mixture_meV_per_atom": -2}, "notes_on_the_results": {"notes": ["DFT reaches this structure both by itself and after a learned potential has taken the relaxation's first steps. No distortion of lower symmetry was looked for, except any that an order of spins or orbitals brings, so the crystal may be unstable against one.", "Through its 1 S and 5 Cl, Ta shares a corner with 1 P. Through its 1 to 3 S, each P shares corners with 0 to 1 Ta and 1 to 3 P (P–S–P 89 to 107°).", "The strongest bonds, judged by their lengths, form separate TaP₄S₅Cl₅ groups, and the shortest contact between those is S–Cl at 3.37 Å.", "The formation energy is relative to bcc Ta, black P (measured enthalpies usually start from red P or else from white P, which lies higher), orthorhombic S₈ and Cl₂ molecules.", "The PS in the mixture lies 24 meV per atom below a measured form, which is in space group C2/c (COD 2106562).", "Learned potentials relaxed some other structures of this formula and put them higher, and DFT didn't calculate them, so one may still be lower.", "No moments survive from a start with parallel spins.", "The band gap is direct, at the zone-boundary point k = (−0.5, 0.5, 0.5). Here k is in the reciprocal axes of the conventional cell."]}, "run_times": {"relaxation_and_ground_state": ["The learned potential PET-MAD, first guess at the structure, which DFT may not use (30 atoms): 20 s on 4 vCPUs (AMD EPYC).", "r²SCAN+rVV10 single point, 3 runs (30 atoms): from 9 s (12 k-points) to 19 s (16 k-points, spin-polarised) on 16 vCPUs (AMD EPYC), summing to 45 s.", "r²SCAN+rVV10 relaxation, 4 runs (30 atoms): from 10 s (12 k-points, 2 steps) to 40 s (16 k-points, 12 steps) on 16 vCPUs (AMD EPYC), summing to 1.7 min.", "r²SCAN+rVV10 single point with band energies, 3 runs (30 atoms, 16 k-points): from 12 s (bands at 15 k-points) to 30 s (bands at 90 k-points) on 16 vCPUs (AMD EPYC), summing to 67 s.", "r²SCAN+rVV10+SOC single point with band energies (30 atoms, 12 k-points, bands at 13 k-points): 15 s on 16 vCPUs (AMD EPYC).", "Together these used 63 vCPU-minutes."]}}